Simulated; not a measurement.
{"formula": "HoRu2Ge2", "space_group": "I4/mmm", "property": "optical response and colour of a metal", "method": {"name": "r²SCAN", "program": "our DFT code", "known_error": "In our tests on 21 metals, its reflectance near 633 nm missed the measured one by 4 percentage points in the median, but by 19 to 28 in copper, TiN and AuAl₂, and in an earlier test by 38 in VN."}, "notes": ["The spectrum is that of independent particles, without local fields or spin–orbit coupling. The free electrons' damping isn't calculated, but taken as 0.1 eV. The transitions between bands are smeared by 0.1 eV, and their lifetimes, which would smooth peaks and dips, are left out.", "A reflectance is a flat surface's at normal incidence, and the colour is that of its mirror reflection in daylight. They and ε are means over polarisations. The film is free-standing and has that mean ε, and the sunlight is AM1.5G. The sphere is far smaller than the wavelength, and a value for a range is a mean over photon energy.", "The 4f electrons of Ho are held in the core, so every transition from or to them is missing.", "The lowest plasmon is taken as the first energy at which ε₁ rises through zero with an ε₂ under 2, or under 5 if that zero is sharp. The strongest peak of energy loss can lie far higher. Over 8 eV ε₁ often grazes zero, so the plasmon can be many eV wide, and another zero could have counted. Its energy hasn't been tested against measurement.", "The remaining notes are on the crystal's structure and ground state.", "Ho is calculated as trivalent, with its 4f electrons held in the core, so their moment and levels are left out. Its PAW file is pslibrary's, regenerated with an added f projector that was set by agreement with VASP."], "structure": {"cell": {"a": 4.232, "c": 9.752}, "sites": [["Ho", "2a", 0, 0, 0], ["Ru", "4d", 0, 0.5, 0.25], ["Ge", "4e", 0, 0, 0.3696]], "relaxed_in": "r²SCAN", "starting_structure": "a calculated one from the Materials Project"}, "values": {"unscreened_plasma_energy_of_free_electrons_eV": 4.37, "least_unscreened_plasma_energy_over_polarisations_eV": 3.81, "polarisation_of_plasmon_and_onset": "along c", "lowest_plasmon_eV": 15.61, "interband_onset_eV": null, "reflectance_percent": {"450 nm": 41, "550 nm": 44, "633 nm": 47, "650 nm": 47}, "permittivity_at_633_nm": {"ε1": 5.4, "ε2": 16}, "interband_ε2": {"0.5 eV": 29, "0.75 eV": 35, "1 eV": 19, "1.25 eV": 13, "1.5 eV": 10, "2 eV": 16, "3 eV": 9.4, "5 eV": 8.7}, "colour_CIELAB": {"L*": 72, "a*": 1, "b*": 3, "C*": 4}, "sunlight_absorbed_by_an_opaque_piece_percent": 50, "daylight_through_a_10_nm_film_percent": 30, "width_of_hyperbolic_range_eV": 0.0, "absorption_of_a_small_sphere_in_water_um2_per_um3": {"400 to 700 nm": 17, "700 to 1350 nm": 8.2}, "mean_interband_ε2_from_800_to_2500_nm": 22}, "ground_state": {"method": "r²SCAN", "program": "our DFT code", "energy_above_hull_meV_per_atom": 0, "magnetic_order_without_4f_moments": "none"}, "notes_on_the_results": {"notes": ["The free electrons' plasma energy is 4.37 eV (3.8 across c and 5.3 along c). The plasmon is given for light polarised along c, where the crystal conducts best. That polarisation's ε₁ first rises through zero at 2.17 eV, but with an ε₂ of 7.9 that is too damped to count as a plasmon. The lowest zero that is sharp, or has little loss, is the plasmon at 15.61 eV.", "Up to 8 eV, the mean ε₂ of the transitions between bands has local peaks of 40 at 0.7 eV, 16 at 2.0 eV, 11 at 4.4 eV and 10 at 7.3 eV. For light polarised along c, the ε₂ of the transitions between bands is already over 1 at 0.3 eV, the lowest energy that is looked at, so no onset is given. A clear window, in which it stays under 1 just above the plasmon, is looked for only where the plasmon lies under 5 eV.", "At 633 nm, by axis, ε is 8.7 + 20i across c and −1.1 + 9.6i along c. Depending on the polarisation, it reflects 49% across c and 44% along c, a contrast of 4 points by the unrounded values.", "The absorption of a small sphere of it in water has no strong, clear peak between 0.5 and 5 eV, but rises to 49 μm² per μm³ by 5 eV. The sphere's plasmon needs ε₁ near −3.5 and a small ε₂.", "From 1.28 eV to 2.17 eV, ε₁ is negative for one polarisation and positive for another, and that is the widest of several such stretches. But to count as hyperbolic it has to be larger in size than ε₂ in both, and no such range is 0.05 eV wide. Within that stretch it comes nearest at 1.48 eV, where ε is 6.6 + 11i across c and −6.1 + 10i along c."]}, "run_times": {"this_property": ["Our DFT code, r²SCAN single point with independent-particle optics (5 atoms, 800 k-points, 42 empty bands): 8.5 min on 4 vCPUs (AMD EPYC)."]}}